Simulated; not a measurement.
{"formula": "Li6ZnO4", "space_group": "P4_2/nmc", "property": "elastic stiffness", "method": {"name": "r²SCAN, from the stresses under strains of about 1% with the atoms relaxed, at 0 K", "program": "dft", "known_error": "In our tests of r²SCAN on semiconductors and insulators without moments, the bulk modulus was typically 6% from the measured one (167 crystals), and the shear modulus 4%, mostly too high (57)."}, "notes": ["The constants are the independent ones, in Voigt's notation, with x along a and y in the plane of a and b.", "The first three moduli are a polycrystal's, as Hill's means of Reuss's and Voigt's bounds, and they give the sound speeds and the Debye temperature. The hydrostatic bulk modulus is a single crystal's, in the limit of zero pressure. The minimum conductivity is Cahill's estimate of what vibrations alone would carry in the same solid fully disordered, at high temperature, and isn't the crystal's.", "An elastically stable crystal can still have unstable vibrations.", "The remaining notes are on the crystal's structure and ground state.", "The gap in r²SCAN is typically 20 to 30% too narrow, by our tests."], "values": {"bulk_modulus_GPa": 94.8, "shear_modulus_GPa": 65.8, "young_modulus_GPa": 160, "poisson_ratio": 0.22, "elastically_stable": true, "elastic_constants_GPa": {"C11": 184, "C12": 57.2, "C13": 47.1, "C33": 183, "C44": 65.4, "C66": 65.1}, "density_g_per_cm3": 2.92, "hydrostatic_bulk_modulus_GPa": 94.8, "bulk_modulus_bounds_GPa": [94.8, 94.8], "shear_modulus_bounds_GPa": [65.7, 65.8], "universal_anisotropy_index": 0.01, "bulk_over_shear_modulus": 1.44, "young_moduli_along_x_y_z_GPa": [160, 160, 165], "linear_compressibilities_along_x_y_z_per_TPa": [3.43, 3.43, 3.69], "longitudinal_sound_speed_km_per_s": 7.9, "transverse_sound_speed_km_per_s": 4.74, "mean_sound_speed_km_per_s": 5.25, "debye_temperature_K": 756, "minimum_lattice_thermal_conductivity_W_per_m_K": 2.3}, "structure": {"origin_choice": 2, "cell": {"a": 6.486, "c": 4.621}, "sites": [["Li", "4d", 0.25, 0.25, 0.2063], ["Li", "8f", 0.532, 0.468, 0.25], ["Zn", "2a", 0.75, 0.25, 0.75], ["O", "8g", 0.25, 0.0134, 0.4669]], "relaxed_in": "r²SCAN", "starting_structure": "a calculated one from the Materials Project"}, "ground_state": {"method": "r²SCAN", "program": "dft", "energy_above_hull_meV_per_atom": 0, "magnetic_order": "none"}, "run_times": {"this_property": ["r²SCAN relaxation in a fixed cell for the elastic constants, 4 runs (22 atoms, 175 k-points, 4 steps): 11 to 17 s each on 16 vCPUs (AMD EPYC), summing to 56 s."]}}